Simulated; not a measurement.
{"formula": "ZnAlF5·2H2O", "space_group": "Imma", "property": "relaxed structure and formation energy", "method": {"name": "r²SCAN", "program": "dft", "known_error": "On oxides and halides in our tests, it missed measured formation enthalpies by 0.07 eV per atom and volumes by 1% on average. Its competing phases and elements may have used any of our builds. Put on one zero, their energies agreed within 0.13 meV per atom in nine of ten, but about one magnetic run in fifty ended in another state."}, "notes": ["A learned potential took the relaxation's first steps, and DFT finished it. No distortion of lower symmetry was looked for, except any that an order of spins or orbitals brings, so the crystal may be unstable against one.", "The hull is built from a list of measured and predicted phases of these elements, in the same method. Most of those were relaxed by a learned potential and then loosely by DFT, which in a few left the potential's cell as it was.", "The formation energy leaves out zero-point energy, which matters with so much hydrogen.", "A label such as F1 counts that element's sites, in the structure's order.", "Our list of phases has no other structure of this formula, so none was compared.", "The relaxed crystal is itself among the listed phases, one from the Materials Project.", "The gap in r²SCAN is typically 20 to 30% too narrow, by our tests."], "structure": {"cell": {"a": 7.183, "b": 10.399, "c": 6.44}, "sites": [["Zn", "4a", 0, 0, 0], ["Al", "4c", 0.25, 0.25, 0.25], ["O", "8h", 0, 0.0687, 0.7067], ["H", "16j", 0.1082, 0.0905, 0.6231], ["F", "4e", 0, 0.25, 0.3131], ["F", "16j", 0.2131, 0.1277, 0.0571]], "relaxed_in": "r²SCAN", "before_relaxation": {"source": "a calculated one from the Materials Project", "space_group": "Imma", "cell": {"a": 7.286, "b": 10.607, "c": 6.494}, "sites": [["Zn", "4a", 0, 0, 0], ["Al", "4c", 0.25, 0.25, 0.25], ["O", "8h", 0, 0.0696, 0.7085], ["H", "16j", 0.1084, 0.0904, 0.6247], ["F", "4e", 0, 0.25, 0.3079], ["F", "16j", 0.2167, 0.1283, 0.0555]]}}, "values": {"formation_energy_eV_per_atom": -2.284, "energy_above_hull_meV_per_atom": 0, "cohesive_energy_eV_per_atom": 4.17, "band_gap_eV": 6.13, "gap_is_direct": false, "least_direct_gap_eV": 6.41, "density_g_per_cm3": 3.08, "volume_Å3_per_atom": 9.25, "magnetic_order": "none", "dimensions_of_bonding": 3, "is_polar": false, "nearest_neighbours_Å": {"O–H": 0.97, "H–F": 1.77, "Al–F": 1.8, "Zn–O": 2.02}, "neighbours": {"Zn": "2 O at 2.02 Å and 4 F at 2.06 Å [ZnO₂F₄ octahedron, angles 84 to 96°]", "Al": "6 F (4 at 1.80 and 2 at 1.84 Å) [AlF₆ octahedron]", "O": "2 H at 0.97 Å (106° apart) and 1 Zn at 2.02 Å", "H": "1 O at 0.97 Å, facing 1 F at 1.77 Å (O–H···F 173°)", "F1": "2 Al at 1.84 Å (155° apart)", "F2": "1 H at 1.77 Å (bonded to another atom), 1 Al at 1.80 Å and 1 Zn at 2.06 Å (Al–F–Zn 134°)"}, "shortest_distances_of_other_pairs_Å": {"Zn–Al": 3.55, "Al–Al": 3.59}, "lowest_mixture_of_other_formulas": [{"formula": "AlF3·3H2O", "space_group": "Pc", "share_of_atoms": 0.667, "formation_energy_eV_per_atom": -1.924, "structure_is_from": "our own calculations"}, {"formula": "ZnF2", "space_group": "P4_2/mnm", "share_of_atoms": 0.231, "formation_energy_eV_per_atom": -2.591, "structure_is_from": "the Materials Project"}, {"formula": "AlF3", "space_group": "R-3c", "share_of_atoms": 0.103, "formation_energy_eV_per_atom": -3.87, "structure_is_from": "the Materials Project"}], "energy_above_that_mixture_meV_per_atom": -6}, "notes_on_the_results": {"notes": ["Through its 2 O and 4 F, Zn shares corners with 4 Al. Through its 6 F, Al shares corners with 4 Zn and 2 Al (Al–F–Al 155°).", "The formation energy is relative to hcp Zn, fcc Al, O₂ molecules, H₂ molecules and F₂ molecules.", "No moments survive from a start with parallel spins.", "The band gap is indirect, from a point near k = (0, 0, 0.53) to Γ. The least direct gap lies at Γ. Here k is in the reciprocal axes of the conventional cell."]}, "run_times": {"relaxation_and_ground_state": ["The learned potential PET-MAD, first guess at the structure, which DFT may not use (26 atoms): 18 s on 4 vCPUs (AMD EPYC).", "r²SCAN single point (26 atoms, 48 k-points, spin-polarised): 13 s on 4 vCPUs (AMD EPYC).", "r²SCAN single point (26 atoms, 192 k-points): 6 s on 16 vCPUs (AMD EPYC).", "r²SCAN relaxation (26 atoms, 48 k-points, 5 steps): 7 s on 16 vCPUs (AMD EPYC).", "r²SCAN single point with band energies (26 atoms, 48 k-points, bands at 65 k-points): 8 s on 16 vCPUs (AMD EPYC).", "r²SCAN single point with band energies (26 atoms, 48 k-points, bands at 12 k-points): 9 s on 4 vCPUs (AMD EPYC).", "Together these used 8.3 vCPU-minutes."]}}